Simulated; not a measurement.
{"formula": "ZnMn2O4", "space_group": "I4_1/amd", "property": "phonon spectrum", "method": {"name": "harmonic phonons by finite displacements in r²SCAN+U", "program": "The DFT code for the forces and phonopy 4.13 for the interpolation, with our own scripts for the force constants and sums", "known_error": "In our tests of r²SCAN on magnetic insulators, mostly with a U, the highest optical frequency at Γ, without any longitudinal shift, was typically 1% from the measured one and at worst 35% (17 crystals), and the entropy, which lacks the spins' part, up to 22% too low (4)."}, "notes": ["The force constants are from frozen waves at 5 distinct wavevectors, on a superlattice that is at least 11 Å across.", "Its magnetic state has less symmetry than its space group, as has any distortion that comes with it, which can split modes, and where it makes two kinds of one named point, the softer is listed.", "The LO–TO splitting is from Born charges and ε∞ found by perturbation theory with PBEsol+U, on the crystal as relaxed in PBEsol+U, with a U of 3.9 eV on Mn, so the longitudinal modes and the highest frequency are less sure than the rest.", "The optical frequencies at Γ are without the shift of the longitudinal modes.", "The sums over the modes are given whether or not the crystal survives to each temperature, and leave out anharmonicity, thermal expansion and the spins' part.", "An instability between the calculated wavevectors could be missed, as could a weak one to a uniform strain.", "The Debye temperature is that of a Debye spectrum with the same mean frequency, and can lie far from the usual one, which rests on the sound waves.", "The dispersion's lines are in the reciprocal axes of the conventional cell, and run from Γ up to the wave that doubles the primitive cell. A point with * is interpolated, which is least sure for the lowest branches, and can make a real mode imaginary. At ζ = 0 the longitudinal modes have their shift for that direction. The moments make some equivalent directions unlike. Each line is only one of those, and its indices don't say which.", "Wavevectors q are in the reciprocal axes of the conventional cell.", "The remaining notes are on the crystal's structure and ground state.", "In our tests on oxides, the gap in r²SCAN with a U missed measured ones by 0.5 eV on average, and was about as often too wide as too narrow.", "r²SCAN+U can choose the wrong magnetic order, or give one to a crystal that really has none."], "caution": "The crystal's structure or ground state is in some doubt; see the notes after the results.", "structure": {"origin_choice": 2, "cell": {"a": 5.721, "c": 9.265}, "sites": [["Zn", "4a", 0, 0.75, 0.125], ["Mn", "8d", 0, 0, 0.5], ["O", "16h", 0, 0.0237, 0.2546]], "relaxed_in": "r²SCAN+U (U = 1.7 eV on Mn)", "starting_structure": "a measured one from the Crystallography Open Database"}, "values": {"has_imaginary_modes": false, "highest_frequency_cm-1": 702, "optical_frequencies_at_gamma_cm-1": [128, 129, 158, 168, 168, 169, 171, 178, 213, 222, 251, 264, 279, 291, 292, 308, 317, 363, 363, 368, 374, 384, 390, 390, 459, 474, 479, 481, 505, 506, 530, 581, 583, 602, 614, 616, 625, 659, 670], "highest_longitudinal_frequency_at_gamma_cm-1": 690, "frequencies_at_zone_boundary_cm-1": {"q = (1/2, 0, 1/2)": [90, 92, 115, 123, 130, 144, 170, 177, 178, 201, 211, 220, 225, 228, 276, 277, 290, 303, 319, 339, 346, 347, 365, 384, 386, 399, 427, 443, 450, 502, 516, 529, 554, 561, 570, 574, 597, 599, 620, 643, 648, 699], "q = (0, 0, 1)": [97, 97, 112, 112, 162, 162, 169, 169, 187, 187, 197, 197, 239, 239, 254, 254, 306, 306, 341, 341, 371, 371, 374, 374, 379, 379, 470, 470, 484, 484, 507, 507, 509, 509, 566, 566, 619, 619, 628, 628, 660, 660], "q = (1/2, 1/2, 0)": [118, 118, 132, 132, 156, 156, 173, 173, 190, 190, 223, 223, 239, 239, 266, 266, 300, 300, 314, 314, 327, 327, 378, 378, 393, 393, 445, 445, 470, 470, 563, 563, 575, 575, 580, 580, 591, 591, 620, 620, 644, 644]}, "dispersion_cm-1": {"(ζ, 0, 0)": {"ζ = 0": [0, 0, 0, 128, 129, 159, 168, 169, 171, 172, 178, 213, 222, 254, 270, 279, 291, 292, 308, 317, 363, 364, 369, 374, 384, 390, 390, 459, 474, 479, 481, 505, 530, 578, 581, 583, 602, 615, 625, 659, 670, 690], "ζ = 1/2*": [88, 104, 121, 123, 126, 140, 168, 178, 186, 194, 206, 207, 229, 243, 274, 280, 283, 296, 339, 341, 346, 349, 351, 382, 387, 400, 427, 443, 450, 502, 515, 529, 556, 559, 570, 575, 594, 607, 617, 645, 645, 701], "ζ = 1": [97, 97, 112, 112, 162, 162, 169, 169, 187, 187, 197, 197, 239, 239, 254, 254, 306, 306, 341, 341, 371, 371, 374, 374, 379, 379, 470, 470, 484, 484, 507, 507, 509, 509, 566, 566, 619, 619, 628, 628, 660, 660]}, "(ζ, ζ, 0)": {"ζ = 0": [0, 0, 0, 128, 129, 158, 168, 169, 171, 174, 178, 213, 222, 251, 272, 279, 291, 292, 308, 317, 363, 363, 370, 374, 384, 390, 390, 459, 474, 479, 481, 506, 530, 576, 581, 583, 602, 616, 625, 659, 670, 690], "ζ = 1/4*": [72, 85, 125, 130, 144, 153, 160, 172, 187, 187, 189, 207, 208, 243, 261, 268, 290, 314, 325, 331, 336, 365, 367, 369, 381, 404, 419, 436, 467, 512, 513, 520, 534, 573, 578, 596, 599, 602, 620, 641, 650, 690], "ζ = 1/2": [118, 118, 132, 132, 156, 156, 173, 173, 190, 190, 223, 223, 239, 239, 266, 266, 300, 300, 314, 314, 327, 327, 378, 378, 393, 393, 445, 445, 470, 470, 563, 563, 575, 575, 580, 580, 591, 591, 620, 620, 644, 644]}, "(0, 0, ζ)": {"ζ = 0": [0, 0, 0, 128, 129, 158, 168, 168, 169, 171, 178, 213, 222, 251, 264, 279, 291, 308, 317, 363, 363, 367, 368, 374, 390, 390, 459, 459, 474, 480, 481, 505, 506, 530, 581, 583, 614, 616, 616, 625, 659, 670], "ζ = 1/2*": [59, 62, 103, 124, 125, 165, 167, 168, 173, 178, 180, 214, 232, 246, 255, 272, 297, 309, 324, 356, 366, 368, 371, 374, 385, 386, 463, 466, 478, 483, 488, 507, 507, 524, 573, 574, 617, 618, 620, 629, 657, 668], "ζ = 1": [97, 97, 112, 112, 162, 162, 169, 169, 187, 187, 197, 197, 239, 239, 254, 254, 306, 306, 341, 341, 371, 371, 374, 374, 379, 379, 470, 470, 484, 484, 507, 507, 509, 509, 566, 566, 619, 619, 628, 628, 660, 660]}}, "density_of_states": {"bin_width_cm-1": 40, "percent_of_modes": [0, 1, 4, 9, 10, 8, 6, 5, 9, 9, 5, 3, 5, 4, 10, 6, 4, 1]}, "mean_frequency_cm-1": 364, "mean_frequency_by_element_cm-1": {"Zn": 183, "Mn": 281, "O": 450}, "debye_temperature_of_the_mean_frequency_K": 698, "widest_gap_cm-1": 0, "zero_point_energy_meV_per_atom": 67.6, "vibrational_free_energy_meV_per_atom": {"50 K": 68, "100 K": 66, "200 K": 59, "298 K": 44, "600 K": -37, "1000 K": -201}, "vibrational_entropy_J_per_K_mol_atoms": {"50 K": 0.8, "100 K": 3.7, "200 K": 11.1, "298 K": 17.9, "600 K": 32.9, "1000 K": 45.0}, "isochoric_heat_capacity_J_per_K_mol_atoms": {"50 K": 2.1, "100 K": 7.0, "200 K": 14.8, "298 K": 19.0, "600 K": 23.1, "1000 K": 24.3}, "isochoric_specific_heat_at_298_K_J_per_g_K": 0.555, "mean_on_site_force_constant_N_per_m": {"Zn": 157, "Mn": 330, "O": 212}, "rms_displacement_along_one_axis_at_298_K_Å": {"Zn": 0.075, "Mn": 0.066, "O": 0.074}, "rms_displacement_along_one_axis_at_0_K_Å": {"Zn": 0.041, "Mn": 0.038, "O": 0.053}, "rms_displacement_by_axis_at_298_K_Å": {"Zn": {"c": 0.076, "perpendicular to c": 0.075}, "Mn": {"c": 0.075, "perpendicular to c": 0.061}, "O": {"c": 0.083, "perpendicular to c": 0.07}}}, "measured": ["The measured standard entropy is 21.39 J/(K·mol of atoms), at 298 K (assessed by Robie and Hemingway, U.S. Geological Survey Bulletin 2131, 1995).", "The measured highest Raman-active phonon that isn't an LO mode is 679 cm⁻¹, at room temperature, by Raman scattering, on grains segregated in a Mn-doped ZnO ceramic (Almeida Lage et al., arXiv:2009.14778, 2020).", "A measured entropy includes any share of the spins and of the conduction electrons, and what expansion adds, which a value at a fixed volume leaves out.", "A measured frequency includes anharmonicity, which a harmonic one leaves out, and a mode that the measurement doesn't see can lie higher.", "Measured: highest zone-centre phonon 679 cm⁻¹ (tetragonal spinel, ceramic, 300 K, micro-Raman scattering).", "Measured: standard entropy 149.7 J/(mol K) (hetaerolite, 298.15 K)."], "ground_state": {"method": "r²SCAN+U", "program": "dft", "energy_above_hull_meV_per_atom": 0, "magnetic_order": "antiferromagnetic"}, "notes_on_the_results": {"notes": ["The zone's boundary is listed only where a wave doubles the cell. The softest mode there has 54% of its kinetic energy on Mn, 23% on O and 23% on Zn. Mn moves furthest.", "The spectrum has no gap wider than 6 cm⁻¹.", "The forces are those of its calculated antiferromagnetic order at 0 K.", "The remaining notes are on the crystal's structure and ground state.", "In its magnetic order, a distortion strains the crystal by up to 0.4%, which is averaged out in the structure that is given."]}, "run_times": {"this_property": ["r²SCAN+U single point, 57 runs (spin-polarised): from 9 s (14 atoms, 6×6×6 k-mesh) to 1.8 min (28 atoms, 108 k-points) on 16 vCPUs, summing to 43 min.", "PBEsol+U single point, 4 runs (14 atoms, spin-polarised): from 9 s (32 k-points, light settings) to 17 s (4×4×4 k-mesh) on 4 vCPUs (Intel Xeon), summing to 51 s.", "PBEsol+U single point (14 atoms, 245 k-points, spin-polarised): 6 s on 16 vCPUs (AMD EPYC).", "PBEsol+U search for the lowest filling of the orbitals, 2 runs (14 atoms, 16 k-points, spin-polarised, light settings): 7 to 8 s each on 4 vCPUs (Intel Xeon).", "PBEsol+U relaxation (14 atoms, 4×4×4 k-mesh, spin-polarised, 5 steps): 7 s on 16 vCPUs (AMD EPYC).", "PBEsol+U single point with band energies, 3 runs (14 atoms, 245 k-points, spin-polarised): from 7 s (bands at 45 k-points) to 20 s (bands at 138 k-points) on 16 vCPUs, summing to 39 s.", "PBEsol+U DFPT permittivity and Born charges with their ground state (14 atoms, 144 k-points, 288-point k-mesh for the field's response in a reduced basis, spin-polarised): 1.9 min on 16 vCPUs (AMD EPYC).", "phonopy, phonon spectrum and thermal properties from given force constants (14 atoms): 9 s on 4 vCPUs (Intel Xeon).", "phonopy, phonon density of states from given force constants (14 atoms): 5 s on 4 vCPUs (Intel Xeon).", "phonopy, phonon dispersion from given force constants (14 atoms): 2 s on 4 vCPUs (AMD EPYC).", "Together these used 12 vCPU-hours."]}}